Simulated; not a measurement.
{"formula": "Zr5MnRu4", "space_group": "P4/mmm", "property": "plasma frequency and Fermi velocity", "method": {"name": "r²SCAN", "program": "The DFT code and BoltzTraP2 26.3.1", "known_error": "In our tests on 28 metals, its plasma frequencies missed the measured ones by 13% in the median and were mostly too high, most of all in the magnets Fe and FeSn, at 1.7 and 2.6 times the measured."}, "notes": ["BoltzTraP2 interpolated the bands from 304 irreducible k-points. The sums over the Fermi surface are at 300 K, without spin–orbit coupling. The plasma frequency is Drude's, unscreened. All electrons are taken to have one mean free path λ, which isn't calculated. Correlations that make electrons heavier are left out.", "These are the figures of the magnetic order that is given, and can change much with that order.", "The remaining notes are on the crystal's structure and ground state.", "r²SCAN can give a metal moments that are too large, or that the real one lacks, and can choose the wrong order."], "caution": "The crystal's structure or ground state is in some doubt; see the notes after the results.", "values": {"plasma_frequency_eV": 3.75, "rms_fermi_velocity_1e5_m_per_s": 4.46, "resistivity_times_mean_free_path_1e-16_ohm_m2": 16.8, "lowest_plasma_frequency_eV": 3.44, "highest_plasma_frequency_eV": 3.9, "resistivity_times_mean_free_path_along_best_axis_1e-16_ohm_m2": 15.2, "resistivity_times_mean_free_path_along_worst_axis_1e-16_ohm_m2": 21.1, "spin_polarisation_of_current_percent": 16}, "structure": {"cell": {"a": 3.246, "c": 16.673}, "sites": [["Zr", "1a", 0, 0, 0], ["Zr", "2g", 0, 0, 0.1969], ["Zr", "2g", 0, 0, 0.3934], ["Mn", "1d", 0.5, 0.5, 0.5], ["Ru", "2h", 0.5, 0.5, 0.0982], ["Ru", "2h", 0.5, 0.5, 0.294]], "relaxed_in": "r²SCAN", "starting_structure": "a calculated one from the Alexandria database"}, "ground_state": {"method": "r²SCAN", "program": "dft", "energy_above_hull_meV_per_atom": 32, "magnetic_order": "ferromagnetic", "kind_of_order_is_decided_in_this_method": false}, "notes_on_the_results": {"notes": ["The plasma frequency is 3.90 eV in the ab plane and 3.44 along c, with a root mean square of 3.75.", "The resistivity times λ is 15.2 × 10⁻¹⁶ Ω m² in the ab plane and 21.1 along c, with a harmonic mean of 16.8.", "The mean plasma frequency is 2.86 eV for the majority spin and 2.43 eV for the minority spin, which add in squares. In these sums the two spins have 0.24 and 0.24 states per eV and atom, with root-mean-square velocities of 4.79 and 4.10 × 10⁵ m/s. With one relaxation time, the current's spin polarisation is 16%, in favour of the majority spin.", "The remaining notes are on the crystal's structure and ground state.", "The magnetic order is undecided, since the lowest states are too close to rank with confidence."]}, "run_times": {"this_property": ["r²SCAN single point with band energies, 5 runs (10 atoms, 968 k-points, spin-polarised): from 27 s (bands at 56 k-points) to 41 s (bands at 320 k-points) on 16 vCPUs (AMD EPYC), summing to 2.8 min.", "BoltzTraP2, band interpolation and Boltzmann transport, 3 runs (10 atoms, 16 bands): from 5 s (56 irreducible k-points) to 7 s (304 irreducible k-points) on 4 vCPUs (Intel Xeon), summing to 19 s.", "Together these used 45 vCPU-minutes."]}}